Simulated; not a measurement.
{"formula": "AgBiSe2", "space_group": "Fdd2", "property": "relaxed structure and formation energy", "method": {"name": "r²SCAN+rVV10", "program": "dft"}, "notes": ["The hull is built from a list of measured and predicted phases of these elements, in the same method. Most of those were relaxed by a learned potential and then loosely by DFT, which in a few left the potential's cell as it was.", "In our tests the cohesive energies of 22 transition metals missed by 0.4 eV per atom on average, and a compound carries its elements' errors in proportion.", "Without spin–orbit coupling, which lowers free atoms of Tl, Pb, Bi and Po, the cohesive energy is too high.", "The formation energy is relative to fcc Ag, rhombohedral Bi and trigonal Se.", "r²SCAN+rVV10 puts Cu's and Ag's filled d levels too high, so such a compound's gap is typically 0.6 to 1.1 eV too narrow, and can close.", "With spin–orbit coupling a gap in r²SCAN+rVV10 is usually too narrow, so it needn't be nearer the real one than the gap without."], "caution": "Some of these results are doubtful; see the notes after them.", "structure": {"cell": {"a": 8.248, "b": 11.62, "c": 8.3}, "sites": [["Ag", "8a", 0, 0, 0], ["Bi", "8a", 0, 0, 0.4792], ["Se", "16b", 0.0106, 0.2467, 0.961]], "relaxed_in": "r²SCAN+rVV10", "before_relaxation": {"source": "a calculated one from the Alexandria database", "space_group": "Cc", "cell": {"a": 8.347, "b": 11.776, "c": 5.889, "beta": 134.14}, "sites": [["Ag", "4a", 0, 0.1241, 0], ["Bi", "4a", 0.0265, 0.375, 0.5478], ["Se", "4a", 0.0435, 0.3721, 0.089], ["Se", "4a", 0.0638, 0.1221, 0.593]]}}, "values": {"formation_energy_eV_per_atom": -0.289, "energy_above_hull_meV_per_atom": 42, "cohesive_energy_eV_per_atom": 3.07, "band_gap_eV": 0.51, "gap_is_direct": false, "least_direct_gap_eV": 0.59, "density_g_per_cm3": 7.93, "volume_Å3_per_atom": 24.86, "magnetic_order": "none", "formation_energy_with_spin_orbit_eV_per_atom": -0.232, "band_gap_with_spin_orbit_eV": 0.0, "states_at_fermi_level_with_spin_orbit_per_eV_per_atom": null, "dimensions_of_bonding": 3, "is_polar": true, "nearest_neighbours_Å": {"Bi–Se": 2.76, "Ag–Se": 2.77}, "neighbours": {"Ag": "6 Se (2 at 2.77, 2 at 2.89 and 2 at 3.11 Å) [AgSe₆ octahedron, uneven bonds, angles 79 to 102°]", "Bi": "6 Se (2 at 2.76, 2 at 2.95 and 2 at 3.09 Å) [BiSe₆ octahedron, uneven bonds, angles 87 to 94°]", "Se": "3 Bi (1 at 2.76, 1 at 2.95 and 1 at 3.09 Å) and 3 Ag (1 at 2.77, 1 at 2.89 and 1 at 3.11 Å)"}, "shortest_distances_of_other_pairs_Å": {"Ag–Bi": 3.98}, "lowest_mixture_of_other_formulas": [{"formula": "AgBi3Se5", "space_group": "C2/m", "share_of_atoms": 0.75, "formation_energy_eV_per_atom": -0.386, "structure_is_by_analogy": true}, {"formula": "Ag2Se", "space_group": "P2_12_12_1", "share_of_atoms": 0.25, "formation_energy_eV_per_atom": -0.125, "structure_is_from": "the Materials Project"}], "energy_above_that_mixture_meV_per_atom": 32}, "measured": ["Measured on AgBiSe2 (P-3m1): band gap 0.6 eV (at an unstated temperature).", "Measured on AgBiSe2 (P-3m1): density 7.95 g/cm³ (300 K, X-ray density).", "Measured on AgBiSe2 (P-3m1): formation enthalpy -0.244 eV/atom (298 K, EMF).", "Measured on AgBiSe2 (P-3m1): formation enthalpy -94.1 kJ/mol (298 K, EMF).", "Measured on AgBiSe2 (R-3m): volume 24.77 Å³/atom (diffraction)."], "notes_on_the_results": {"notes": ["DFT reaches this structure both by itself and after a learned potential has taken the relaxation's first steps. No distortion of lower symmetry was looked for, except any that an order of spins or orbitals brings, so the crystal may be unstable against one.", "The values with spin–orbit coupling rest on a further run, with no atom moved. All the others leave it out. In our tests on four compounds of Pb, formation energies lay 0.12 eV per atom below measured enthalpies on average without the coupling, and 0.03 below with it. Its states at the Fermi level have no value with spin–orbit coupling, since the mesh of k-points doesn't resolve so few.", "With a gap as narrow as this crystal's, r²SCAN+rVV10 can put the wrong valley lowest, as it does in Ge.", "The crystal's relaxation began in space group Cc with 8 atoms in the primitive cell, and ended within 0.03 Å of the higher symmetry of space group Fdd2.", "Through its 6 Se, Ag shares edges with 4 Ag and 8 Bi, and corners with 4 Ag (Ag–Se–Ag 169°) and 2 Bi. Through its 6 Se, Bi shares edges with 8 Ag and 4 Bi, and corners with 2 Ag and 4 Bi (Bi–Se–Bi 178°).", "The crystal lies 42 meV per atom above another structure of this formula, one from the Materials Project in space group R-3m. That structure has a formation energy of −0.330 eV per atom and 24.5 Å³ per atom, and is listed with 4 atoms in its primitive cell. On its own mesh of k-points, that structure's gap is 0.5 eV in r²SCAN+rVV10 (a full calculation, which looks between those k-points, may find it up to 1 eV narrower, or closed).", "No moments survive from a start with parallel spins.", "The band gap is indirect, from a point near k = (0, 0, 0.84) to a point near k = (0.94, 0.03, 0.13). The least direct gap lies at a point near k = (0.13, 0.03, 0.94). Here k is in the reciprocal axes of the conventional cell.", "With spin–orbit coupling it has no gap, as the valence and conduction bands touch."], "on_the_method": {"known_error": "On compounds with a large volume per atom in our tests, it missed measured formation enthalpies by 0.06 eV per atom and volumes by 1.7% on average. Its competing phases and elements may have used any of our builds. Put on one zero, their energies agreed within 0.13 meV per atom in nine of ten, but about one magnetic run in fifty ended in another state."}}, "run_times": {"relaxation_and_ground_state": ["The learned potential PET-MAD, first guess at the structure, which DFT may not use (8 atoms): 12 s on 4 vCPUs (AMD EPYC).", "r²SCAN+rVV10 single point, 3 runs (8 atoms): from 8 s (75 k-points) to 11 s (48 k-points, spin-polarised) on 4 vCPUs (AMD EPYC), summing to 29 s.", "r²SCAN+rVV10 single point, 2 runs (8 atoms, 256 k-points): 7 s each on 16 vCPUs (AMD EPYC).", "r²SCAN+rVV10 relaxation, 2 runs (8 atoms): 25 s (96 k-points, 10 steps) and 30 s (200 k-points, 7 steps) on 16 vCPUs (Intel Xeon).", "r²SCAN+rVV10 relaxation (8 atoms, 48 k-points, 6 steps): 12 s on 4 vCPUs (AMD EPYC).", "r²SCAN+rVV10 single point with band energies, 3 runs (8 atoms, 128 k-points): from 9 s (bands at 74 k-points) to 19 s (bands at 181 k-points) on 16 vCPUs, summing to 38 s.", "r²SCAN+rVV10 single point with band energies, 2 runs (8 atoms, 128 k-points): 12 s (bands at 10 k-points) and 13 s (bands at 15 k-points) on 4 vCPUs (AMD EPYC).", "r²SCAN+rVV10+SOC single point with band energies, 2 runs (8 atoms, 75 k-points): 15 s (bands at 15 k-points) and 21 s (with a search for the band edges over many further k-points) on 16 vCPUs (AMD EPYC).", "r²SCAN+rVV10+SOC single point with density of states (8 atoms, 112 k-points, 896-point k-mesh for the density of states): 2.1 min on 16 vCPUs (AMD EPYC).", "Together these used 77 vCPU-minutes."]}}